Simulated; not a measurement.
{"formula": "RhAu8", "space_group": "I4/mmm", "property": "optical response and colour of a metal", "method": {"name": "r²SCAN", "program": "dft", "known_error": "In our tests on 21 metals, its reflectance near 633 nm missed the measured one by 4 percentage points in the median, but by 19 to 28 in copper, TiN and AuAl₂, and in an earlier test by 38 in VN."}, "notes": ["The spectrum is that of independent particles, without local fields or spin–orbit coupling. The free electrons' damping isn't calculated, but taken as 0.1 eV. The transitions between bands are smeared by 0.1 eV, and their lifetimes, which would smooth peaks and dips, are left out.", "A reflectance is a flat surface's at normal incidence, and the colour is that of its mirror reflection in daylight. They and ε are means over polarisations. The film is free-standing and has that mean ε, and the sunlight is AM1.5G. The sphere is far smaller than the wavelength, and a value for a range is a mean over photon energy.", "r²SCAN puts the filled d bands of Au too high, so any transitions from them begin too low, in a true metal by some tenths of an eV.", "The lowest plasmon is taken as the first energy at which ε₁ rises through zero with an ε₂ under 2, or under 5 if that zero is sharp. The strongest peak of energy loss can lie far higher. Over 8 eV ε₁ often grazes zero, so the plasmon can be many eV wide, and another zero could have counted. Its energy hasn't been tested against measurement."], "structure": {"cell": {"a": 8.68, "c": 4.082}, "sites": [["Rh", "2a", 0, 0, 0], ["Au", "8h", 0.3362, 0.3362, 0], ["Au", "8i", 0.3304, 0, 0]], "relaxed_in": "r²SCAN", "starting_structure": "a calculated one from the Alexandria database"}, "values": {"unscreened_plasma_energy_of_free_electrons_eV": 5.92, "least_unscreened_plasma_energy_over_polarisations_eV": 5.85, "polarisation_of_plasmon_and_onset": "none, as they are those of the mean ε", "lowest_plasmon_eV": 22.88, "interband_onset_eV": null, "reflectance_percent": {"450 nm": 55, "550 nm": 62, "633 nm": 69, "650 nm": 71}, "permittivity_at_633_nm": {"ε1": -12, "ε2": 15}, "interband_ε2": {"0.5 eV": 27, "0.75 eV": 34, "1 eV": 37, "1.25 eV": 38, "1.5 eV": 34, "2 eV": 14, "3 eV": 9.2, "5 eV": 5.4}, "plasmonic_quality_−ε1/ε2_at_633_nm": 0.82, "colour_CIELAB": {"L*": 83, "a*": 3, "b*": 6, "C*": 7}, "sunlight_absorbed_by_an_opaque_piece_percent": 32, "daylight_through_a_10_nm_film_percent": 29, "width_of_hyperbolic_range_eV": 0.0, "absorption_of_a_small_sphere_in_water_um2_per_um3": {"400 to 700 nm": 21, "700 to 1350 nm": 3.5}, "mean_interband_ε2_from_800_to_2500_nm": 35}, "ground_state": {"method": "r²SCAN", "program": "dft", "energy_above_hull_meV_per_atom": 55, "magnetic_order": "none"}, "notes_on_the_results": {"notes": ["The free electrons' plasma energy is 5.92 eV (6.0 across c and 5.9 along c). The mean ε₁ first rises through zero at 5.48 eV, but with an ε₂ of 4.3 that is too damped to count as a plasmon. With such a loss a zero counts only if its width is under a fifth of its energy, and this one's width is 2.89 eV. The lowest zero that is sharp, or has little loss, is the plasmon at 22.88 eV.", "Up to 8 eV, the mean ε₂ of the transitions between bands has a local peak of 42 at 0.9 eV. It is already over 1 at 0.3 eV, the lowest energy that is looked at, so no onset is given. A clear window, in which it stays under 1 just above the plasmon, is looked for only where the plasmon lies under 5 eV.", "The absorption of a small sphere of it in water has no strong, clear peak between 0.5 and 5 eV, but rises to 81 μm² per μm³ by 5 eV. The sphere's plasmon needs ε₁ near −3.5 and a small ε₂."]}, "run_times": {"this_property": ["r²SCAN single point with independent-particle optics (9 atoms, 375 k-points, 137 bands, k·p interpolation between the k-points): 70 s on 4 vCPUs (AMD EPYC)."]}}